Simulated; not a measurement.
{"formula": "BaPtIn2", "space_group": "Cmcm", "property": "electron–phonon coupling and superconductivity", "method": {"name": "Harmonic phonons and their coupling to the electrons by linear response in r²SCAN, without spin–orbit coupling, and then the isotropic Eliashberg equations, with an assumed μ* of 0.13, the conventional value (arXiv:cond-mat/9604124), which we take at the phonons' root mean square energy", "program": "dft", "known_error": "In our tests on 39 superconductors it gave 0.3 to 5.5 times the measured transition temperature, and typically 1.3 times, on 20 its λ was typically 1.5 times the value inferred from experiment, and a few metals that hardly superconduct, or don't, got transitions of up to 12 K."}, "notes": ["The mesh of phonons stands for a supercell 12 Å wide. The electrons' smearing of 0.4 eV, with which the phonons were calculated, can hide a weak charge-density wave. For the sums over the Fermi surface, the phonons and their coupling were interpolated onto a much denser mesh.", "Spin–orbit coupling is left out, which may matter with Pt.", "A transition temperature of zero means that none was found down to 0.1 K."], "caution": "Some of these results are doubtful; see the notes after them.", "structure": {"cell": {"a": 4.531, "b": 11.843, "c": 8.076}, "sites": [["Ba", "4c", 0, 0.0498, 0.25], ["Pt", "4c", 0, 0.7751, 0.25], ["In", "8f", 0, 0.3335, 0.057]], "relaxed_in": "r²SCAN", "starting_structure": "a calculated one from the Materials Project"}, "values": {"electron_phonon_coupling_lambda": 0.36, "lambda_by_the_element_that_moves": {"Ba": 0.1, "Pt": 0.1, "In": 0.16}, "three_lowest_branches_share_of_lambda_percent": 27, "most_strongly_coupled_share_of_the_zone_that_gives_half_of_lambda_percent": 44, "superconducting_temperature_K": 0.0, "superconducting_temperature_at_other_mu_star_K": {"0.10": 0.19, "0.16": 0}, "superconducting_temperature_anisotropic_K": 0.0, "sommerfeld_coefficient_with_phonon_enhancement_mJ_per_K2_per_mol_of_formula_units": 5.2, "states_of_both_spins_at_fermi_level_per_eV_per_atom": 0.4, "plasma_energy_eV": 3.8, "root_mean_square_fermi_speed_1e6_m_per_s": 0.61, "coupling_weighted_logarithmic_mean_phonon_energy_meV": 8.4, "coupling_weighted_root_mean_square_phonon_energy_meV": 10, "lambda_times_mean_square_phonon_energy_meV2": 37, "phonon_energy_below_which_half_of_lambda_lies_meV": 8.7, "highest_phonon_energy_meV": 19}, "ground_state": {"method": "r²SCAN", "program": "dft", "energy_above_hull_meV_per_atom": 0, "magnetic_order": "none"}, "notes_on_the_results": {"notes": ["With an eighth of the points on the mesh for the Fermi surface, λ comes out within 1%. The full mesh's density of states is within 3% of the converged one. The phonons' own mesh wasn't refined. At q = (0, 0, 0.5), q = (0, 1, 0), q = (0.5, 0.5, 0) and q = (0.5, 0.5, 0.5) in the reciprocal axes of the cell that is given, where a distortion would double the primitive cell, the phonons are merely interpolated, so an instability there could be missed."]}, "run_times": {"this_property": ["r²SCAN single point (8 atoms, 48 k-points): 5 s on 4 vCPUs (AMD EPYC 9R45).", "r²SCAN single point (8 atoms, 480 k-points): 17 s on 16 vCPUs (Intel Xeon).", "r²SCAN relaxation (8 atoms, 192 k-points, 6 steps): 17 s on 4 vCPUs (Intel Xeon 6975P-C).", "r²SCAN relaxation (8 atoms, 480 k-points, 5 steps): 14 s on 16 vCPUs (Intel Xeon).", "r²SCAN DFPT electron–phonon coupling with its ground state, Boltzmann resistivity and Eliashberg equations (8 atoms, 162 k-points, 6-point q-mesh, 3,072-point fine k- and q-mesh): 54 min on 60 vCPUs (Intel Xeon).", "Together these used 55 vCPU-hours."]}}